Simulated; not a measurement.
{"film": "amorphous InGaZnO₄ (cooled at 270 K/ps)", "defect": "one F in place of an O", "series": "F atoms in place of O in amorphous InGaZnO₄ (cooled at 270 K/ps), from site to site", "method": "Plane-wave PAW DFT in our DFT code, at the one k-point (¼, ¼, ¼) and at the film's own fixed lattice. r²SCAN found the structures, with the middle of a smooth cutoff at 330 eV in the searches and then at 540 eV. HSE06, DD-PBE0 and HISS are single points at those structures, at 510 eV. DD-PBE0 has 1/ε∞ = 0.279 of exact exchange, by the film's calculated ε∞, and HISS is a double range-separated hybrid. An even number of electrons was relaxed without spin, and then tested for a lower magnetic state in r²SCAN, but not in the hybrids. \"HSE06, relaxed\" is no single point, but has each structure converged again in HSE06. At each charge DFT relaxed starting structures about the site. Where a first round of those gave a form of the wanted sort, with an even number of electrons, a learned potential proposed more. The lowest form of that sort was taken, which needn't be the lowest in the cell. Where hops were searched, it then settled, step by step, into any lower minimum that it reaches with its charge kept, either over less than 0.2 eV or, if that minimum is no hop away, by a way no higher than its lowest hop. The film wasn't annealed about it. At +1 it's the ion F⁻ at the chosen O's site, or within 2.5 Å of it. At −1, r²SCAN searched for a form that traps two further electrons on metals, of which one lies within 4.2 Å of that site or of the ion. Where there is none, or the level (+1/−1) lies over the conduction edge, it's a shallow donor as far as this search shows, and any such trap is at most metastable. Its starts had the ion at or beside its site, so that form and level are for an ion that has had no time to diffuse away. Parting into a neutral vacancy and a distant ion is often lower, and is estimated apart, where both were calculated. That adds the vacancy's formation energy to that of the added ion that is its cell's lowest in r²SCAN, with no interaction or barrier. Charge 0 wasn't searched, since all three traps of one electron that we tested gave it to the band in a larger cell. A formation energy has the Fermi level at the same method's conduction edge, counts F from ½F₂ and O from ½O₂ at rest, and has Kumagai and Oba's correction for a charge's images. A level (q/q′) is the Fermi level at which those charges' lowest forms tie. Unless they say otherwise, levels are counted from the same method's conduction edge in the perfect cell, with its atoms at rest, so a positive one is in the band. The valence edge is that cell's highest filled level, and a level under it means that the holes would rather be in the band. Two charges' forms may lie at different places, and what is calculated from both then includes the energy of that move. The edges are from a 2×2×2 mesh through Γ. Electrons that spread over more than a quarter of the atoms are the band's, and give no value. Atoms' charges and spins, lengths and harmonic wavenumbers are r²SCAN's, the last with all but the defect's own atoms held. A free energy adds the ideal gases, those atoms' modes and an O₂'s spin states, less the chosen O's three modes for each O of the film that those atoms include or replace, and no other change in the film's vibrations or edges. To see whether the glass itself had relaxed, each of r²SCAN's forms was undone and relaxed, which can miss a gain. A form one hop away wasn't, and may include one. It's the end of a hop that was recorded, and others may end lower. In, Ga and Zn count as bonded to O, F or N within 2.65, 2.35 and 2.5 Å, and to Cl within 0.35 more. Two anions are bonded within 2.1 Å, or 2.3 with Cl. A metal's count of O leaves out an added O₂. Its bond to O is broken or made if it passes that length by 0.15 Å on both sides. Coordinates are in Å from the middle of the defect's anions, or from the O that has most of a lone hole, as are a form's distances to the chosen site and to other forms. The film's change leaves out any atom that is added or taken out, with its bonds.", "film's_making": "The film is modelled by 8 cubic, periodic and stoichiometric cells of 168 atoms, with no surface and no hydrogen of their own. A learned potential cooled each from a melt, at 270 K/ps from 1,900 to 700 K, at no pressure. r²SCAN relaxed the cells to zero pressure, though a cube keeps a shear stress of about 1 GPa, and aged them: it put a vacancy (neutral, and +2) or a proton at each O, or a hydride beside each metal atom, relaxed, undid that and relaxed again, and kept any form that was over 0.04 eV lower with no O–O or metal–metal bond. A wider search can still find lower ones. A sputtered or ALD film isn't made so, and its structure may differ.", "known_errors": "At 30 sites of ten such defects in three compositions, r²SCAN's search was repeated with up to twice the starts and other random shakes. Of their 55 forms, 51 kept their energy within 0.05 eV. The other four differed by 0.3 to 0.5 eV (20 to 35% of r²SCAN's mean gap), two each way, so a search can miss a lower form. The two that fell were among the five traps beside F or Cl, so the level (+1/−1) may well be too high, there by 0.15 eV. In cells four times as large, relaxed again in r²SCAN at the lower cutoff and with no new search, 55 formation energies moved by 0.13 eV, and 39 levels by 0.12 (root mean squares; both about 9% of that gap). Those of charged added O, of two holes and of two trapped electrons moved by up to 0.5. At the same structures, 16 r²SCAN levels differed in VASP by 0.04 eV, and 47 formation energies by 0.08 (root mean squares; 3 and 6% of that gap). From each method's conduction edge, 27 two-electron levels of added O, and of N, F or Cl in an O's place, lay on average 0.60 eV higher in r²SCAN than in the RPA with G₀W₀'s edge, and 0.42 higher in HSE06 (20 and 14% of G₀W₀'s gap). DD-PBE0's and HISS's differed from the RPA's by 2 and 4% of it (root mean squares).", "lab_check": "No energy or level of this defect in an amorphous film was compared with a measurement, so those and their trends with composition are unchecked. In crystals, the enthalpies of making ZnF₂ and GaF₃ from their metals' oxides and F₂, with O₂ given off, were compared with measured ones, at 298 K and with r²SCAN's harmonic modes. HSE06's were 2.5% off (0.05 eV for each F; a root mean square), within our bar of 0.2 eV, r²SCAN's and DD-PBE0's 3%, and HISS's 6%. In crystalline In₂O₃ and ZnO, r²SCAN's search found no form that traps further electrons. That agrees with measured films of In₂O₃ and (Mg,Zn)O, in which F is a shallow donor, though most of their F gives no carrier. HSE06's gap of amorphous InGaZnO₄ is 21% under measured ones, and DD-PBE0's and HISS's are 8 to 9% over.", "cell": {"atoms": "In24 Ga24 Zn24 O96", "side_Å": 13.05, "film's_density_g/cm³": 5.75}, "site": "cell 2, site 133 (InGaZn2), an O that was chosen at random, apart from its cell's others, though its defect then led to a lower form of the cell", "that_O_in_the_perfect_film": {"its_metals_(and_how_many_O_each_has)": "Ga at 1.98 Å (5 O), Zn at 2.02 Å (4 O), Zn at 2.05 Å (4 O), In at 2.31 Å (6 O)", "Bader_charge_e": -1.32, "electron's_potential_energy_over_the_mean_at_O_eV": 0.25, "atoms_within_3.5_Å_of_it_xyz": "O 0.00 0.00 0.00; Ga -0.49 -0.92 -1.69; Zn 1.53 -1.30 0.23; Zn 0.55 1.33 1.46; In -2.04 1.09 0.10; O 0.35 -2.45 -0.85; O -1.63 0.56 -2.08; O -1.28 1.23 2.10; O 2.94 -0.16 -0.75; O -1.02 2.79 -0.76; O 0.93 -0.97 -2.96; O 1.66 2.78 0.66; Zn -1.89 -0.85 2.59; O -3.23 -0.70 0.67; Ga -0.81 2.20 -2.48"}, "cell's_gap_eV": {"r²SCAN": 1.14, "HSE06": 2.21, "DD-PBE0": 3.18, "HISS": 3.1, "HSE06, relaxed": 2.27}, "calculated_static_permittivity_in_the_correction": 12.3, "charges": [{"charge": "+1", "starting_structures": "26", "it_is": "a fluoride ion", "its_anions": [{"atom": "F", "its_metals_(and_how_many_O_each_has)": "Zn at 2.00 Å (3 O), Zn at 2.02 Å (3 O)", "Bader_charge_e": -0.81}], "from_the_chosen_site_Å": 0.44, "film's_change": {"furthest_move": "In by 0.50 Å", "bonds_made": "1 In–O"}, "atoms_within_3.5_Å_xyz": "F 0.00 0.00 0.00; Zn 0.19 1.41 1.40; Zn 1.30 -1.54 -0.04; Ga -0.99 -1.17 -2.09; O -0.10 -2.43 -1.03; O -1.64 1.15 1.85; O 2.60 -0.33 -1.02; O -1.91 0.40 -2.09; In -2.64 1.36 -0.01; O 1.34 2.71 0.45; O -1.27 2.67 -0.97; Zn -2.24 -0.92 2.26; O 1.61 1.00 2.72; In 2.66 1.85 -0.96; O 2.56 -1.74 1.36; Zn 1.61 -0.97 2.86", "its_own_atoms'_wavenumbers_cm⁻¹": [401, 236, 149], "formation_energy_eV": {"r²SCAN": -1.5, "HSE06": -1.3, "DD-PBE0": -0.9, "HISS": -0.98, "HSE06, relaxed": -1.27}, "of_which_the_images'_correction_in_r²SCAN_eV": 0.11, "to_add_for_a_free_energy_eV": {"against": "1 bar of F₂ and 0.2 bar of O₂", "100 °C": -0.06, "250 °C": -0.09, "400 °C": -0.12}}, {"charge": "−1", "starting_structures": "45, of which 27 shared their charge with a band, or had no bond to hold it", "it_is": "a fluoride ion, with two electrons trapped near it", "its_anions": [{"atom": "F", "its_metals_(and_how_many_O_each_has)": "Zn at 1.97 Å (3 O), Zn at 1.98 Å (3 O)", "Bader_charge_e": -0.81}], "trapped_electrons": {"of_the_highest_filled_level": "In with 4 O has 32% (and gains 0.81 e)"}, "from_the_chosen_site_Å": 0.79, "film's_change": {"furthest_move": "O by 1.11 Å", "move_over_0.5_Å": "4 O and 1 Zn", "bonds_broken": "2 In–O, 1 Ga–O and 1 Zn–O", "bonds_made": "3 In–O, 1 Ga–O and 1 Zn–O"}, "atoms_within_3.5_Å_xyz": "F 0.00 0.00 0.00; Zn 0.01 1.55 1.21; Zn 1.21 -1.51 -0.39; O -1.85 1.22 1.47; O -0.22 -2.34 -1.39; O 2.49 -0.43 -1.46; Ga -1.10 -1.12 -2.48; O -1.86 0.48 -2.27; Zn -2.29 -0.76 1.87; Zn 1.51 -0.90 2.50; O 1.58 1.07 2.40; In -2.79 1.39 -0.46; O 2.47 -1.69 1.03; In 2.19 1.82 -1.43; O -0.51 -1.13 3.00; O -2.05 -2.53 1.18; O -1.47 2.85 -1.36", "its_own_atoms'_wavenumbers_cm⁻¹": [448, 219, 114], "trapped_electrons'_Kohn–Sham_level_from_the_conduction_edge_eV": {"r²SCAN": 0.22, "HSE06": -0.15, "DD-PBE0": -0.92, "HISS": -0.4, "HSE06, relaxed": -0.52}, "formation_energy_eV": {"r²SCAN": -0.05, "HSE06": -0.29, "DD-PBE0": -0.7, "HISS": -0.6, "HSE06, relaxed": -0.39}, "of_which_the_images'_correction_in_r²SCAN_eV": 0.12, "to_add_for_a_free_energy_eV": {"against": "1 bar of F₂ and 0.2 bar of O₂", "100 °C": -0.07}}], "between_the_charges'_forms_in_r²SCAN_Å": {"+1 and −1": 0.4}, "levels_from_the_conduction_edge_eV": {"(+1/−1)": {"r²SCAN": 0.72, "HSE06": 0.5, "DD-PBE0": 0.1, "HISS": 0.19, "HSE06, relaxed": 0.44}}, "stablest_of_these_charges_at_the_conduction_edge,_before_any_hop": {"r²SCAN": "+1", "HSE06": "+1", "DD-PBE0": "+1", "HISS": "+1", "HSE06, relaxed": "+1"}, "those_methods_agree_on_it": true, "notes": ["Adding this defect and undoing it lowered the cell by 0.15 eV in r²SCAN, so the search began again from the lower cell, in which the chosen O may have moved, and all values are counted from that.", "At charge −1, in r²SCAN and HSE06, the highest filled level lies over the conduction edge or within 0.3 eV of it, so in a larger cell the band may take its electrons.", "In r²SCAN, HSE06, DD-PBE0, HISS and relaxed HSE06 it's a shallow donor here, unless the ion can leave its site behind, and this form at −1 is at most metastable."], "note_on_the_runs": "A run of rough relaxations has up to four, with the time of all and the steps of the longest.", "run_times": ["rough r²SCAN relaxations of a search, in our DFT code, 72 runs (168 atoms): 107 to 3,897 s each on 4 vCPUs (AMD EPYC, Intel Xeon).", "relaxations with a learned potential, and not DFT, 2 runs (168 atoms): 3 to 6 s each on one shared H100.", "r²SCAN relaxation and single point, in our DFT code, 8 runs (168 atoms): 162 to 406 s each on 8 vCPUs (AMD EPYC, Intel Xeon).", "single points in HSE06, DD-PBE0, HISS, with the search for lower states, in our DFT code, 5 runs (168 atoms): 40 to 63 s each on one H100.", "HSE06 relaxation and single point, in our DFT code, 5 runs (168 atoms): 24 to 37 s each on one H100.", "r²SCAN force constants by finite differences, in our DFT code, 6 runs (168 atoms): 162 to 268 s each on 8 vCPUs (AMD EPYC).", "the molecule F₂ in each method, with its modes, in our DFT code (2 atoms): 166 s on 8 vCPUs (AMD EPYC).", "the molecule O₂ in each method, in our DFT code (2 atoms): 69 s on one H200.", "rough r²SCAN relaxations of a search, in our DFT code (168 atoms): 31 s on 8 vCPUs (AMD EPYC).", "single points in r²SCAN, HSE06, DD-PBE0, HISS, with the search for lower states, in our DFT code (168 atoms): 129 s on one H100.", "single points in HSE06, with the search for lower states, in our DFT code (168 atoms): 46 s on one H100."]}